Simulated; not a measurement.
{"formula": "CaAu6Zn6", "space_group": "P6/mmm", "property": "relaxed structure and formation energy", "method": {"name": "r²SCAN", "program": "dft", "known_error": "On alloys and other crystals with few anions or none in our tests, it missed measured formation enthalpies by 0.05 eV per atom and volumes by 1.5% on average. Its competing phases and elements may have used any of our builds. Put on one zero, their energies agreed within 0.13 meV per atom in nine of ten, but about one magnetic run in fifty ended in another state."}, "notes": ["A learned potential took the relaxation's first steps, and DFT finished it. No distortion of lower symmetry was looked for, except any that an order of spins or orbitals brings, so the crystal may be unstable against one.", "The values with spin–orbit coupling rest on a further run, with no atom moved. All the others leave it out.", "The hull is built from a list of measured and predicted phases of these elements, in the same method. Most of those were relaxed by a learned potential and then loosely by DFT, which in a few left the potential's cell as it was.", "In our tests the cohesive energies of 22 transition metals missed by 0.4 eV per atom on average, and a compound carries its elements' errors in proportion.", "The states at the Fermi level are averaged over about 0.1 eV.", "A label such as Au1 counts that element's sites, in the structure's order.", "The formation energy is relative to fcc Ca, fcc Au and hcp Zn."], "structure": {"cell": {"a": 5.319, "c": 8.885}, "sites": [["Ca", "1a", 0, 0, 0], ["Au", "2c", "1/3", "2/3", 0], ["Au", "2d", "1/3", "2/3", 0.5], ["Au", "2e", 0, 0, 0.3383], ["Zn", "6i", 0.5, 0, 0.2488]], "relaxed_in": "r²SCAN", "before_relaxation": {"source": "a calculated one from the Alexandria database", "space_group": "P6/mmm", "cell": {"a": 5.364, "c": 9.058}, "sites": [["Ca", "1a", 0, 0, 0], ["Au", "2c", "1/3", "2/3", 0], ["Au", "2d", "1/3", "2/3", 0.5], ["Au", "2e", 0, 0, 0.3383], ["Zn", "6i", 0.5, 0, 0.2483]]}}, "values": {"formation_energy_eV_per_atom": -0.364, "energy_above_hull_meV_per_atom": 0, "cohesive_energy_eV_per_atom": 2.78, "band_gap_eV": 0.0, "states_at_fermi_level_per_eV_per_atom": 0.3, "unenhanced_sommerfeld_coefficient_mJ_per_K2_per_mol_of_atoms": 0.72, "density_g_per_cm3": 12.31, "volume_Å3_per_atom": 16.74, "magnetic_order": "none", "formation_energy_with_spin_orbit_eV_per_atom": -0.367, "band_gap_with_spin_orbit_eV": 0.0, "states_at_fermi_level_with_spin_orbit_per_eV_per_atom": 0.28, "dimensions_of_bonding": 3, "is_polar": false, "nearest_neighbours_Å": {"Zn–Zn": 2.66, "Au–Zn": 2.69, "Ca–Au": 3.01}, "neighbours": {"Ca": "8 Au (2 at 3.01 and 6 at 3.07 Å) and 12 Zn at 3.46 Å", "Au1": "6 Zn at 2.69 Å, 3 Ca at 3.07 Å and 3 Au at 3.07 Å", "Au2": "6 Zn at 2.71 Å and 9 Au (3 at 3.07 and 6 at 3.39 Å)", "Au3": "6 Zn at 2.78 Å, 7 Au (1 at 2.87 and 6 at 3.39 Å) and 1 Ca at 3.01 Å", "Zn": "4 Zn at 2.66 Å, 6 Au (2 at 2.69, 2 at 2.71 and 2 at 2.78 Å) and 2 Ca at 3.46 Å [distorted icosahedron]"}, "lowest_mixture_of_other_formulas": [{"formula": "Au2Zn3", "space_group": "Cmcm", "share_of_atoms": 0.577, "formation_energy_eV_per_atom": -0.211, "structure_is_from": "Alexandria"}, {"formula": "Ca2Au6Zn3", "space_group": "R-3c", "share_of_atoms": 0.423, "formation_energy_eV_per_atom": -0.567, "structure_is_by_analogy": true}], "energy_above_that_mixture_meV_per_atom": -3}, "notes_on_the_results": {"notes": ["Another structure of this formula, one from OQMD in space group Immm, lies 4 meV per atom below the crystal, which counts as a tie, and has nearly the same volume.", "The relaxed crystal is itself among the listed phases, one from Alexandria.", "No lower state came from starting with parallel spins."]}, "run_times": {"relaxation_and_ground_state": ["The learned potential PET-MAD, first guess at the structure, which DFT may not use (13 atoms): 14 s on 4 vCPUs (AMD EPYC).", "r²SCAN single point, 5 runs (13 atoms): from 17 s (196 k-points, light settings) to 40 s (600 k-points) on 4 vCPUs (Intel Xeon), summing to 2.3 min.", "r²SCAN relaxation, 2 runs (13 atoms): 12 s (245 k-points, 6 steps) and 21 s (600 k-points, 5 steps) on 16 vCPUs (Intel Xeon).", "r²SCAN single point with band energies (13 atoms, 320 k-points, bands at 112 k-points): 16 s on 16 vCPUs (Intel Xeon).", "r²SCAN single point with density of states (13 atoms, 144 k-points, 1,152-point k-mesh for the density of states): 15 s on 16 vCPUs (Intel Xeon).", "r²SCAN+SOC single point with density of states (13 atoms, 144 k-points, 1,152-point k-mesh for the density of states): 42 s on 16 vCPUs (Intel Xeon).", "Together these used 38 vCPU-minutes."]}}